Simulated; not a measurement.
{"material": "amorphous SiO₂/largely crystalline HfO₂ with an oxide layer of 50% Na and 50% Nb", "family": "dipole layers between amorphous silica and largely crystalline hafnia", "design": {"dopant": "Na", "codopant": "Nb", "share": 50}, "added_cations_1e14_per_cm2": {"Na": 3.63, "Nb": 3.63}, "method": "Learned potentials made this structure. NEP89 quenched the two films, and PET-MAD relaxed them, and then, with every mass set to 25 u, melted the middle of the stack at 5000 K, held it at 3200 K for 4.5 ps, cooled it to 1400 K in 9 ps and then to 100 K, and relaxed it. r²SCAN at 500 eV (PAW, Γ point, dipole correction) then relaxed it for up to 12 steps, towards 0.12 eV/Å. Atoms tagged 0 stayed where the potentials put them, and those tagged 2 moved as one body. The undoped stacks' and crystalline oxides' values were calculated beforehand in the DFT code, with the same PAW files. A threshold shift is the vacuum step of a blank, which is the same stack with a layer of HfO₂, less this stack's.", "check_against_measurements": "This method missed its check: for six elements, differences between mean shifts were 0.32 V off, where 0.25 was allowed and predicting no change gives 0.44. That supports a large change's direction, and not its size. The other quantities are unchecked. No measured shift was compared for Na. No measured shift was compared for Nb.", "limits": "There is no silicon channel, gate metal or fixed charge, and the layer was put at the interface by hand. The potentials have no explicit long-range electrostatics. PET-MAD's energies favour large dipoles more than r²SCAN's do, so it probably exaggerates differences between layers. The slab's free faces can set its gap. The melt's height is fixed by an assumed volume for each oxide, which the added thickness mostly repeats.", "note": "This is one small glass. Its step scatters from glass to glass by 0.6 to 1.2 V, depending on the layer, so only the mean of many is a prediction. A state's shares are as the DFT code divides it among the atoms, and another division would give other shares.", "zero_of_the_shifts": "The blank only adds HfO₂ to HfO₂, which should shift nothing, yet its vacuum step lies 0.26 ± 0.05 V from that of the stack with no layer, for an unknown cause. So the zero of these shifts is unsure by about that much, and those from the blank were mostly more negative than the measured ones.", "threshold_shift_of_all_cells_V": {"mean": -1.181, "standard_error": 0.086, "cells": 126, "mean_from_the_stack_with_no_layer": -0.92}, "r2SCAN": {"vacuum_step_hafnia_less_silica_eV": -0.631, "slab_gap_eV": 3.203, "highest_filled_state_shares": {"Si": 0.0, "O": 0.95, "Hf": 0.05, "Na": 0.0, "Nb": 0.0}, "lowest_empty_state_shares": {"Si": 0.02, "O": 0.3, "Hf": 0.04, "Na": 0.0, "Nb": 0.64}, "threshold_shift_V": -1.673, "largest_force_left_eV_per_angstrom": 0.071, "dopants": {"Na": {"effective_coordination_number": 5.01, "oxygen_bond_angstrom": 2.434, "share_of_its_oxygens_on_Si": 0.63, "share_of_its_oxygens_on_Hf": 0.47}, "Nb": {"effective_coordination_number": 5.11, "oxygen_bond_angstrom": 1.942, "share_of_its_oxygens_on_Si": 0.4, "share_of_its_oxygens_on_Hf": 0.6}}, "Si_O_Si_bridges": 41, "oxygens_on_one_Si": 14, "O_O_bonds": 0}, "structure_from_the_learned_potentials": {"cell_angstrom": [10.5, 10.5, 29.0], "elements": "Si O Si Si Si O O Si O O Si O O O O O Si O Si O O O O Si O Si Si O O O O Si O O O Si Si Si O O O Si Si Si Si O Si O O O O O O Si O O Si O O O O O O O O O Si O O Si O O Hf Hf O O O O Hf O Hf O O O O O O O Hf O O O O Hf Hf O O O Hf Hf O O Hf Hf O O O Hf O O O O O O O Hf Hf O Hf O O O O O O O O Hf O Hf O Hf Hf O O Hf O Hf O Hf O Hf Hf O O O Na O Nb O O Na Nb Nb O Nb O Na Na O O O O O", "tags": "00010100000110000111010101100011010000111011011010101100001101001110101121222121112211121121222212212221221122112221221111221112121121122122111111111111111111111111", "positions_angstrom": [[4.517, 4.554, 6.228], [3.075, 4.313, 6.922], [4.161, 9.939, 6.245], [7.125, 7.984, 12.261], [8.043, 7.101, 6.311], [4.243, 0.46, 10.291], [4.951, 3.144, 5.572], [3.866, 0.668, 8.726], [1.1, 3.578, 8.588], [8.564, 9.489, 8.677], [5.426, 1.963, 6.589], [10.148, 9.432, 10.894], [0.163, 2.878, 12.958], [9.339, 2.092, 8.316], [1.422, 2.11, 6.481], [8.844, 5.83, 5.714], [1.598, 0.598, 7.062], [8.041, 0.498, 10.913], [3.775, 9.679, 11.264], [7.818, 8.294, 10.848], [9.036, 8.365, 6.373], [3.483, 5.903, 11.485], [6.899, 2.22, 7.154], [7.825, 5.605, 13.958], [2.257, 0.732, 8.54], [4.716, 6.817, 10.904], [8.61, 9.66, 10.313], [7.51, 6.721, 7.809], [4.508, 1.939, 7.943], [8.569, 0.456, 6.42], [2.022, 0.638, 15.461], [0.985, 10.038, 14.833], [5.689, 4.797, 7.335], [4.392, 9.975, 12.721], [2.621, 10.382, 6.026], [6.006, 6.187, 8.107], [9.541, 4.578, 6.43], [8.461, 1.982, 6.935], [4.197, 8.306, 10.514], [5.518, 6.116, 9.664], [0.505, 10.378, 13.279], [9.264, 9.726, 7.21], [2.749, 4.666, 12.259], [0.777, 10.268, 11.659], [1.624, 3.633, 7.035], [9.256, 5.0, 13.512], [0.634, 2.816, 11.409], [5.227, 0.574, 5.774], [5.774, 7.109, 12.089], [0.638, 4.596, 6.171], [0.127, 3.733, 15.332], [5.017, 7.252, 7.387], [2.187, 9.576, 11.388], [4.687, 8.081, 16.598], [9.304, 4.631, 8.064], [4.519, 5.859, 5.237], [5.155, 7.275, 5.76], [0.322, 10.137, 7.254], [7.96, 7.104, 13.338], [0.85, 1.276, 11.062], [6.736, 7.377, 5.376], [7.288, 7.966, 20.144], [4.384, 8.617, 5.339], [4.37, 9.854, 7.885], [1.926, 5.244, 16.366], [9.91, 3.465, 10.542], [0.136, 4.271, 13.83], [8.979, 3.137, 5.913], [5.81, 7.655, 17.658], [10.008, 3.449, 8.949], [1.531, 5.048, 13.347], [0.225, 2.429, 17.867], [3.77, 2.985, 22.242], [0.284, 4.33, 17.229], [9.013, 1.574, 21.757], [3.772, 1.613, 23.717], [2.023, 4.103, 21.94], [7.33, 0.316, 15.121], [0.271, 2.988, 22.238], [7.532, 5.782, 15.532], [5.509, 2.427, 19.482], [7.087, 5.67, 19.07], [5.518, 1.574, 21.756], [3.768, 6.872, 23.688], [9.015, 8.132, 17.981], [3.812, 6.765, 16.224], [3.028, 2.61, 17.394], [2.025, 9.36, 21.928], [5.536, 7.022, 19.555], [0.178, 2.787, 20.224], [7.27, 4.433, 23.761], [5.439, 1.012, 18.122], [3.767, 4.43, 23.763], [0.273, 8.243, 22.209], [5.518, 5.581, 23.326], [9.019, 4.1, 21.946], [4.377, 4.064, 15.514], [3.776, 9.669, 23.747], [9.023, 0.318, 23.334], [1.893, 2.317, 19.296], [5.518, 4.101, 21.951], [0.272, 4.433, 23.755], [7.273, 8.239, 22.213], [1.802, 6.027, 19.864], [0.27, 6.873, 23.68], [5.516, 6.828, 21.734], [3.697, 2.888, 20.13], [9.152, 1.875, 19.269], [5.528, 9.357, 21.932], [2.022, 6.832, 21.73], [9.155, 5.352, 17.717], [1.901, 4.337, 18.676], [7.268, 1.615, 23.718], [0.274, 9.67, 23.747], [0.272, 1.614, 23.708], [3.459, 0.687, 16.928], [3.774, 8.24, 22.21], [7.268, 6.873, 23.689], [3.642, 4.673, 17.385], [4.041, 5.672, 19.155], [5.286, 8.849, 15.276], [1.121, 9.115, 17.368], [9.014, 6.829, 21.731], [7.277, 9.67, 23.752], [7.373, 2.645, 20.113], [5.542, 3.789, 17.977], [10.362, 0.122, 19.208], [2.022, 5.581, 23.319], [6.843, 3.184, 15.55], [7.268, 2.987, 22.244], [2.616, 0.482, 18.868], [8.842, 6.697, 19.479], [9.02, 5.581, 23.321], [10.45, 5.526, 19.863], [0.016, 6.833, 15.918], [5.525, 0.319, 23.336], [2.026, 1.576, 21.755], [7.322, 4.654, 17.232], [9.023, 9.358, 21.929], [2.026, 0.319, 23.333], [0.58, 8.063, 20.099], [6.863, 1.471, 16.658], [2.105, 9.037, 19.189], [1.786, 8.612, 14.839], [5.84, 1.748, 13.29], [3.682, 9.172, 17.302], [6.204, 1.596, 10.99], [3.754, 8.204, 20.062], [9.787, 9.743, 17.633], [6.622, 4.701, 13.308], [1.998, 7.103, 18.226], [8.674, 0.741, 13.203], [5.7, 10.357, 14.133], [5.474, 3.43, 14.148], [10.04, 10.0, 15.649], [1.67, 7.299, 16.271], [3.875, 3.766, 12.979], [8.392, 7.981, 15.519], [2.337, 2.906, 14.957], [1.974, 3.7, 11.201], [4.924, 1.086, 15.594], [8.128, 2.87, 17.669], [8.258, 0.437, 17.813], [6.957, 9.397, 13.034]]}, "structure_after_r2SCAN": {"cell_angstrom": [10.5, 10.5, 29.0], "elements": "Si O Si Si Si O O Si O O Si O O O O O Si O Si O O O O Si O Si Si O O O O Si O O O Si Si Si O O O Si Si Si Si O Si O O O O O O Si O O Si O O O O O O O O O Si O O Si O O Hf Hf O O O O Hf O Hf O O O O O O O Hf O O O O Hf Hf O O O Hf Hf O O Hf Hf O O O Hf O O O O O O O Hf Hf O Hf O O O O O O O O Hf O Hf O Hf Hf O O Hf O Hf O Hf O Hf Hf O O O Na O Nb O O Na Nb Nb O Nb O Na Na O O O O O", "tags": "00010100000110000111010101100011010000111011011010101100001101001110101121222121112211121121222212212221221122112221221111221112121121122122111111111111111111111111", "positions_angstrom": [[4.517, 4.554, 6.228], [3.075, 4.313, 6.922], [4.161, 9.939, 6.245], [7.289, 8.047, 12.286], [8.043, 7.101, 6.311], [4.304, 0.495, 10.27], [4.951, 3.144, 5.572], [3.866, 0.668, 8.726], [1.1, 3.578, 8.588], [8.564, 9.489, 8.677], [5.426, 1.963, 6.589], [10.276, 9.53, 10.854], [0.279, 2.964, 12.933], [9.339, 2.092, 8.316], [1.422, 2.11, 6.481], [8.844, 5.83, 5.714], [1.598, 0.598, 7.062], [8.145, 0.558, 10.873], [3.89, 9.735, 11.29], [7.994, 8.327, 10.876], [9.036, 8.365, 6.373], [3.661, 5.925, 11.528], [6.899, 2.22, 7.154], [8.052, 5.711, 13.987], [2.257, 0.732, 8.54], [4.866, 6.858, 10.952], [8.718, 9.708, 10.31], [7.51, 6.721, 7.809], [4.508, 1.939, 7.943], [8.569, 0.456, 6.42], [2.288, 0.758, 15.399], [1.192, 10.186, 14.823], [5.689, 4.797, 7.335], [4.53, 10.126, 12.706], [2.621, 10.382, 6.026], [6.006, 6.187, 8.107], [9.541, 4.578, 6.43], [8.461, 1.982, 6.935], [4.352, 8.353, 10.581], [5.589, 6.134, 9.675], [0.663, 10.474, 13.27], [9.264, 9.726, 7.21], [2.947, 4.664, 12.276], [0.908, 10.34, 11.649], [1.624, 3.633, 7.035], [9.49, 5.147, 13.515], [0.767, 2.887, 11.39], [5.227, 0.574, 5.774], [5.964, 7.137, 12.1], [0.638, 4.596, 6.171], [0.368, 3.835, 15.322], [5.017, 7.252, 7.387], [2.302, 9.607, 11.391], [4.933, 8.342, 16.581], [9.304, 4.631, 8.064], [4.519, 5.859, 5.237], [5.155, 7.275, 5.76], [0.322, 10.137, 7.254], [8.136, 7.225, 13.395], [0.996, 1.346, 11.05], [6.736, 7.377, 5.376], [7.607, 8.241, 20.088], [4.384, 8.617, 5.339], [4.37, 9.854, 7.885], [2.325, 5.369, 16.274], [9.993, 3.487, 10.545], [0.333, 4.344, 13.816], [8.979, 3.137, 5.913], [6.103, 7.967, 17.602], [10.008, 3.449, 8.949], [1.74, 5.079, 13.345], [0.532, 2.686, 17.822], [4.077, 3.305, 22.182], [0.618, 4.594, 17.142], [9.32, 1.894, 21.697], [4.079, 1.933, 23.657], [2.33, 4.423, 21.88], [7.555, 0.44, 15.065], [0.578, 3.309, 22.178], [7.843, 5.886, 15.576], [5.8, 2.543, 19.462], [7.358, 5.932, 19.036], [5.825, 1.895, 21.696], [4.075, 7.193, 23.628], [9.309, 8.287, 17.934], [4.091, 7.002, 16.208], [3.313, 2.802, 17.328], [2.332, 9.68, 21.868], [5.859, 7.306, 19.501], [0.475, 3.067, 20.17], [7.577, 4.754, 23.701], [5.701, 1.173, 18.033], [4.074, 4.751, 23.702], [0.58, 8.563, 22.148], [5.825, 5.901, 23.266], [9.326, 4.42, 21.886], [4.742, 4.299, 15.52], [4.083, 9.989, 23.686], [9.33, 0.639, 23.274], [2.178, 2.543, 19.243], [5.825, 4.421, 21.89], [0.579, 4.753, 23.695], [7.58, 8.56, 22.153], [2.162, 6.229, 19.86], [0.576, 7.193, 23.62], [5.823, 7.148, 21.674], [4.011, 3.14, 20.061], [9.472, 2.123, 19.214], [5.834, 9.678, 21.871], [2.33, 7.153, 21.67], [9.458, 5.438, 17.852], [2.209, 4.564, 18.636], [7.574, 1.935, 23.658], [0.582, 9.991, 23.686], [0.579, 1.934, 23.648], [3.756, 0.899, 16.855], [4.081, 8.561, 22.15], [7.574, 7.193, 23.629], [3.979, 4.845, 17.401], [4.382, 5.92, 19.112], [5.414, 9.165, 15.262], [1.375, 9.273, 17.332], [9.321, 7.15, 21.671], [7.584, 9.99, 23.692], [7.66, 2.902, 20.042], [5.848, 3.943, 17.977], [10.689, 0.401, 19.158], [2.329, 5.901, 23.259], [7.167, 3.282, 15.48], [7.575, 3.307, 22.183], [2.917, 0.716, 18.807], [9.162, 6.915, 19.476], [9.327, 5.901, 23.261], [10.81, 5.827, 19.95], [0.353, 6.755, 16.072], [5.832, 0.639, 23.275], [2.333, 1.897, 21.695], [7.634, 4.801, 17.29], [9.33, 9.678, 21.869], [2.333, 0.639, 23.272], [0.851, 8.391, 20.041], [7.17, 1.598, 16.616], [2.408, 9.276, 19.127], [1.901, 8.707, 14.824], [6.168, 1.855, 13.176], [3.891, 9.38, 17.304], [6.298, 1.674, 10.885], [4.063, 8.468, 20.011], [10.071, 9.929, 17.645], [6.849, 4.814, 13.343], [2.297, 7.288, 18.207], [8.827, 0.982, 13.119], [5.925, 10.576, 14.038], [5.739, 3.509, 14.187], [10.269, 10.195, 15.668], [1.996, 7.427, 16.275], [4.066, 3.765, 13.012], [8.759, 8.035, 15.595], [2.64, 3.134, 14.974], [2.126, 3.748, 11.195], [5.155, 1.438, 15.462], [8.42, 3.0, 17.596], [8.522, 0.589, 17.818], [7.086, 9.486, 12.986]]}, "run_times": ["melt and quench of 2 cells with the learned potential PET-MAD, 64 runs (164 atoms): 2,143 to 8,063 s each on 4 vCPUs (AMD EPYC, Intel Xeon).", "r²SCAN relaxation, 127 runs (164 atoms): 98 to 1,112 s each on 16 vCPUs (AMD EPYC, Intel Xeon).", "HSE06 single point, 3 runs (164 atoms): 463 to 929 s each on 16 vCPUs (AMD EPYC, Intel Xeon)."]}